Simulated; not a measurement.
{"material": "P4/mmm Ba₂Nb₅O₉(001) on P-6m2 LiPd(10-10)", "family": "joints between two conductors", "design": {"substrate": "LiPd", "film": "Ba2Nb5O9", "fit": 1}, "method": "One abrupt interface between two stoichiometric slabs in vacuum, at 0 K, with the film strained to the substrate. Indices are on the axes of each space group's standard setting. Each crystal was relaxed beforehand in r²SCAN+rVV10 in VASP. The learned potential PET-MAD ranked its faces and endings, and with D3 chose the arrangement, and but for magnetic metals and some other magnets set the film's thinning and inner displacements and each slab's far face, which DFT holds as they are. r²SCAN+rVV10 in our DFT code (PAW, 480 eV, dipole correction) relaxed up to 6 Å on each side of the interface, and the same atoms of each slab alone, for up to three pairs of endings. The values are those of the pair with the highest work of separation less the cost of its two cuts, which is the potential's less what the bare slabs gain in DFT.", "check_against_measurements": {"summary": "The works were compared with published values for 30 pairs. The 6 pairs of solid elements, whose values rest on estimated surface energies, were 0.27 J/m² off (root mean square), but the 24 of a metal on a carbide, nitride or boride, mostly measured as liquid drops and then raised by 28% (the median by which the solid metals' calculated surface energies exceed their liquids' measured surface tensions), were 1.3 J/m² too high on average, and their differences hardly beat predicting none (1.15 against 1.26 J/m²). The work functions of 41 faces, nearly all of elements, were 0.31 eV off, and 0.11 eV too low on average. Works between other compounds, and the distance, are unchecked. About a fifth of the library was added after this comparison: most of its magnets, ordered alloys and semimetals, every crystal of over 24 atoms, and those with Pr, Nd or a noble gas.", "properties": {"work of separation": {"bar": "missed, with an error in a change of 1.18 J/m², against a bar of 0.45 and 1.44 for predicting no change", "least_change_taken_as_resolved": "1.45 J/m²"}, "contact potential": {"bar": "missed, with an error in a change of 0.41 eV, against a bar of 0.30 and 0.82 for predicting no change", "least_change_taken_as_resolved": "0.45 eV"}}}, "warnings": ["Nothing tests how far the two crystals would react in time, or whether this interface could be grown. Other faces, endings or oxygen contents can give very different values."], "caution": "Some of these results are doubtful; see the notes after them.", "substrate": {"formula": "LiPd", "space_group": "P-6m2", "lattice_lengths_A": [2.76, 2.76, 4.127], "face": "(10-10)", "cells_in_the_ending": 1, "outer_planes_before_relaxing": "Pd, Li at 0.8 Å, Pd at 2.4 Å", "on_the_relaxed_bare_face": "each element's outermost atom lies at a depth of 0.0 Å for Li and 1.0 Å for Pd", "bare_work_function_eV": 3.16}, "film": {"formula": "Ba2Nb5O9", "space_group": "P4/mmm", "lattice_lengths_A": [4.168, 4.168, 12.203], "face": "(001)", "cells_in_the_ending": 1, "outer_planes_before_relaxing": "NbO₂, Nb₂O at 2.1 Å", "on_the_relaxed_bare_face": "each element's outermost atom lies at a depth of 0.0 Å for O, 0.1 Å for Nb and 6.1 Å for Ba", "note": "The lattice lengths are the unstrained crystal's, and the bare levels the strained film's.", "bare_work_function_eV": 2.99}, "fit": "2 cells of Ba₂Nb₅O₉(001) on 3 of LiPd(10-10), with [100] along [0001], in 34.2 Å² and 62 atoms; the film is strained by −0.7% and −1.0% in the plane and +0.7% along its normal", "values": {"work_of_separation_J_per_m2": 1.9, "shortest_distance_across_A": 1.86, "contact_potential_eV": -0.17}, "standard_errors": {}, "definitions": {"work_of_separation_J_per_m2": "The energy to part the interface into two relaxed slabs, with the film still strained.", "shortest_distance_across_A": "The shortest distance between an atom of the substrate and one of the film.", "contact_potential_eV": "The film's work function less the substrate's, on the bare faces that join."}, "search": ["the learned potential PET-MAD, with D3's dispersion, relaxed 32 placings of 2 pairs of endings, and has a work of separation of 2.21 J/m² for this one", "LiPd ends, before relaxing and in one cell of its face, in Pd, Li at 0.8 Å, Pd at 2.4 Å", "Ba₂Nb₅O₉ ends, before relaxing and in one cell of its face, in NbO₂, Nb₂O at 2.1 Å"], "other_endings": ["in the same DFT with Ba₂Nb₅O₉ ending in BaO, NbO₂ at 2.1 Å, which ranks 0.84 J/m² behind: contact potential −1.04 eV and work of separation 1.06 J/m², with a bare work function of 2.12 eV for Ba₂Nb₅O₉ and O–Pd nearest across (its joined cell's furthest atom, of Pd, moved 0.10 Å; less sure, for a rearranged bare slab)"], "bonding": "shortest distance across 1.86 Å (O–Li, the film's atom first); contacts within 1.17 times their covalent radii and 0.7 Å of both atoms' shortest: O–Li 8.8 per nm² at 1.86–2.03 Å, Nb–Pd 8.8 per nm² at 2.69–2.99 Å", "structure": {"cell_A": [[0.0, 4.127, 0.0], [-8.281, 0.0, 0.0], [0.0, 0.0, 35.84]], "symbols": "Li Pd Li Pd Li Pd Li Pd Li Pd Li Pd Li Pd Li Pd Li Pd Li Pd Li Pd Li Pd Li Pd Li Pd Li Pd Ba O Nb O O O Ba O O Nb Nb Nb O Nb O O Ba O Nb O O O Ba O O Nb Nb Nb O Nb O O", "substrate_atoms": 30, "positions_from_the_learned_potential_A": [[-2.77, 4.12, 6.68], [-4.15, 2.06, 7.63], [-4.14, 4.13, 9.15], [-2.76, 2.06, 9.99], [-2.76, 0.0, 11.56], [-4.12, 2.06, 12.36], [-4.13, 0.0, 13.88], [-2.75, 2.06, 14.87], [-5.53, 2.04, 17.03], [-4.14, 4.12, 16.25], [-0.01, 4.12, 6.68], [-1.39, 2.06, 7.63], [-1.38, 4.13, 9.15], [-0.0, 2.06, 9.99], [-0.0, 0.0, 11.56], [-1.38, 2.06, 12.4], [-1.37, 4.12, 13.88], [-8.28, 2.06, 14.87], [-2.9, 2.06, 17.55], [-1.38, 4.12, 16.27], [-5.53, 4.12, 6.68], [-6.91, 2.06, 7.63], [-6.9, 4.13, 9.15], [-5.52, 2.06, 9.99], [-5.52, 0.0, 11.56], [-6.92, 2.07, 12.36], [-6.89, 0.0, 13.88], [-5.52, 2.06, 14.7], [-8.16, 2.06, 17.55], [-6.9, 4.12, 16.25], [-3.45, 2.04, 29.05], [-1.39, 4.1, 29.16], [-1.38, 4.11, 27.17], [-1.38, 2.04, 27.19], [-3.46, 4.11, 27.19], [-1.39, 4.11, 25.19], [-3.45, 2.04, 25.05], [-1.39, 2.04, 23.15], [-3.46, 4.11, 23.15], [-1.38, 4.11, 23.0], [-1.38, 2.04, 21.01], [-3.45, 4.11, 21.01], [-3.46, 2.04, 21.0], [-1.39, 4.11, 18.96], [-1.39, 2.05, 18.87], [-3.45, 4.1, 18.93], [-7.59, 2.04, 29.05], [-5.53, 4.1, 29.16], [-5.52, 4.11, 27.17], [-5.52, 2.04, 27.19], [-7.6, 4.11, 27.19], [-5.53, 4.11, 25.19], [-7.6, 2.04, 25.05], [-5.53, 2.04, 23.13], [-7.59, 4.11, 23.15], [-5.52, 4.11, 23.0], [-5.53, 2.04, 20.98], [-7.59, 4.11, 21.01], [-7.6, 2.04, 20.99], [-5.53, 4.11, 18.88], [-5.53, 2.05, 18.87], [-7.61, 4.1, 18.93]], "relaxed_positions_A": [[-2.77, 4.12, 6.68], [-4.15, 2.06, 7.63], [-4.14, 4.13, 9.15], [-2.76, 2.06, 9.99], [-2.76, 0.0, 11.56], [-4.12, 2.06, 12.37], [-4.14, -0.0, 13.92], [-2.76, 2.06, 14.89], [-5.53, 2.05, 17.09], [-4.16, 4.12, 16.3], [-0.01, 4.12, 6.68], [-1.39, 2.06, 7.63], [-1.38, 4.13, 9.15], [-0.0, 2.06, 9.99], [0.0, 0.0, 11.56], [-1.38, 2.06, 12.41], [-1.38, 4.12, 13.93], [-8.28, 2.06, 14.88], [-2.88, 2.06, 17.61], [-1.38, 4.12, 16.35], [-5.53, 4.12, 6.68], [-6.91, 2.06, 7.63], [-6.9, 4.13, 9.15], [-5.52, 2.06, 9.99], [-5.52, 0.0, 11.56], [-6.92, 2.06, 12.37], [-6.89, -0.0, 13.92], [-5.52, 2.06, 14.72], [-8.17, 2.06, 17.61], [-6.89, 4.12, 16.3], [-3.45, 2.05, 29.13], [-1.39, 4.11, 29.24], [-1.38, 4.12, 27.25], [-1.38, 2.05, 27.27], [-3.45, 4.12, 27.27], [-1.38, 4.12, 25.27], [-3.45, 2.05, 25.13], [-1.38, 2.05, 23.23], [-3.46, 4.12, 23.23], [-1.38, 4.12, 23.12], [-1.38, 2.05, 21.11], [-3.46, 4.12, 21.1], [-3.45, 2.05, 21.11], [-1.38, 4.12, 19.04], [-1.38, 2.05, 18.98], [-3.44, 4.12, 19.03], [-7.59, 2.05, 29.13], [-5.53, 4.11, 29.24], [-5.52, 4.12, 27.25], [-5.52, 2.05, 27.27], [-7.59, 4.12, 27.27], [-5.52, 4.12, 25.27], [-7.59, 2.05, 25.13], [-5.52, 2.05, 23.2], [-7.59, 4.12, 23.23], [-5.52, 4.12, 23.12], [-5.52, 2.05, 21.06], [-7.59, 4.12, 21.1], [-7.59, 2.05, 21.11], [-5.52, 4.12, 18.96], [-5.52, 2.05, 18.96], [-7.61, 4.12, 19.03]], "largest_force_eV_per_A": 0.071}, "notes_on_the_results": {"warnings": ["The joined cell has rearranged, moving an atom of Li in LiPd by 2.4 Å, and another search could end elsewhere.", "Alone, the slab of LiPd has rearranged, moving an atom of Li by 2.3 Å, much as in the joined cell. Its bare levels are that slab's, and the work is measured against it."]}, "run_times": ["structure search with the learned potential PET-MAD and D3 (62 atoms): 187 s on 16 vCPUs (AMD EPYC).", "r²SCAN+rVV10 relaxation of a slab in our DFT code, 3 runs (32 to 62 atoms): 246 to 582 s each on 16 vCPUs (Intel Xeon).", "r²SCAN+rVV10 single point of a slab in our DFT code, 3 runs (32 to 62 atoms): 70 to 646 s each on 16 vCPUs (Intel Xeon).", "r²SCAN+rVV10 relaxation of a slab in our DFT code, 2 runs (30 to 62 atoms): 66 to 315 s each on 16 vCPUs (Intel Xeon).", "r²SCAN+rVV10 single point of a slab in our DFT code, 2 runs (30 to 62 atoms): 47 to 118 s each on 16 vCPUs (Intel Xeon)."]}